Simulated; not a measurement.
{"formula": "Np2Co2In", "space_group": "P4/mbm", "property": "electric field gradients and quadrupole couplings", "method": {"name": "r²SCAN", "program": "dft", "known_error": "In our tests on 74 crystals, none a known magnet or with a U, 83 quadrupole couplings lay typically 10% from the measured ones, but small ones can be far off, and in four salts with nearly degenerate d orbitals Fe's Mössbauer splittings were mostly 1.6 to 3 times too large."}, "notes": ["The gradients are for atoms at rest. Vzz is the tensor's principal value of largest size. A coupling is the size of eQVzz/h, for the isotope's tabulated quadrupole moment Q (Stone, IAEA, INDC(NDS)-0833, 2021).", "Spin–orbit coupling is left out, which can move the gradients at and beside Np and In. In our tests it moved some heavy elements' by next to nothing, and Bi's in Bi₂Se₃ by over half.", "The gradients are those of the magnetic state, whose order, uneven filling of the orbitals or slight distortion can give a site a gradient or an asymmetry that the structure's symmetry forbids. Where it makes a site's atoms differ, the largest is given. An NQR line leaves out the hyperfine field of that order, which would split it.", "The remaining notes are on the crystal's structure and ground state.", "r²SCAN puts the magnetic metals Cr, Fe and Co too low in energy beside many of their compounds, so one that has been made can seem unstable, most of all where that element is among its competing phases.", "A partly filled 5f shell has several states in r²SCAN, and a calculation can end in one that is up to 0.1 eV per atom above the lowest, with another gap and another ranking of the magnetic orders. In our tests, r²SCAN's volumes for metals with moments on uranium, plutonium or americium ran from 6% too small to 15% too large.", "The ground state's moments on neptunium are the spins alone, without the orbital moments that spin–orbit coupling brings. The real moments on neptunium, and their order, may be quite different, and in many such metals they vanish.", "DFT can miss strong correlation in the 5f bands of neptunium, so the real states at the Fermi level may be quite different.", "r²SCAN can give a metal moments that are too large, or that the real one lacks, and can choose the wrong order."], "caution": "Some of these results are doubtful; see the notes after them.", "values": {"sites": {"Np": {"Vzz_1e21_V_per_m2": null}, "Co": {"Vzz_1e21_V_per_m2": 5.28, "asymmetry": 0.46, "isotope": "59Co", "quadrupole_coupling_size_MHz": 53.6, "highest_NQR_line_MHz": 11.2}, "In": {"Vzz_1e21_V_per_m2": 8.16, "asymmetry": 0.0, "Vzz_axis": "along c", "isotope": "115In", "quadrupole_coupling_size_MHz": 152, "highest_NQR_line_MHz": 25.4}}}, "structure": {"cell": {"a": 7.557, "c": 3.391}, "sites": [["Np", "4g", 0.1678, 0.6678, 0], ["Co", "4h", 0.3694, 0.8694, 0.5], ["In", "2b", 0, 0, 0.5]], "relaxed_in": "r²SCAN", "starting_structure": "a calculated one from the Open Quantum Materials Database"}, "ground_state": {"method": "r²SCAN", "program": "dft", "energy_above_hull_meV_per_atom": 50, "magnetic_order": "ferrimagnetic"}, "notes_on_the_results": {"notes": ["In 10²¹ V/m², Vzz comes out as +15.6 (asymmetry 0.06) at Np. That isn't given as a value, since the f shell may be partly filled, and this calculation can't be relied on for which of its orbitals are filled.", "By Löwdin's projections, In's p orbital along the axis of Vzz holds 0.64 electrons, and the two across it 0.74 each on average. These counts move charge from anions to cations, so they compare only between sites with like neighbours, and to about 0.03 electron. In our tests an imbalance of under 0.2 electron followed the gradient poorly.", "At Co, a coarser mesh of k-points may change the gradient by up to a quarter, or by 0.04 × 10²¹ V/m² where it is small."]}, "run_times": {"this_property": ["r²SCAN single point with electric field gradients, 2 runs (10 atoms, spin-polarised): 94 s (980 k-points) and 3.5 min (2,106 k-points) on 16 vCPUs (AMD EPYC).", "r²SCAN single point (10 atoms, 450 k-points, spin-polarised): 71 s on 16 vCPUs (AMD EPYC).", "Together these used 1.7 vCPU-hours."]}}